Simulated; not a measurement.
{"series": "Ions by the loss of NMe2 from HfBr(NMe2)ₙ, in the gas", "what_changes": "the number of NMe2 ligands, n", "about": "These values are gathered from the members' own records, and the series may have further members that aren't given here. A pair of members is compared in the methods that have both. The methods disagree on it if two put it in opposite orders, each by more than any stated margin, and it's otherwise too close to tell if one is within that margin. Signs are counted likewise. A percentage is null where the mean size is within the margin. Agreement between methods doesn't show that they're right.", "quantities": [{"quantity": "the threshold at 0 K of dissociative attachment, with the electron on what is lost, in eV", "methods_and_checks": ["A threshold is the least energy that an electron has to bring for the parts at rest, with no barrier or resonance calculated, and a negative one means that the step gives out energy. Single points in PySCF, in a triple-zeta basis with diffuse functions (quadruple zeta for CCSD(T)), on ωB97X-D3(BJ) structures, with a shared spin–orbit shift and, unless the value is vertical, zero-point energy. A member may never have been made. Each ion has the lowest form that any start reached. Other isomers weren't searched for, and may lie lower. Thresholds of attachment aren't checked against measurements."], "members": [{"member": "e⁻ + HfBr(NMe2) → HfBr + NMe2⁻", "note": "In the reference determinant of B2GP-PLYP-D3(BJ), HfBr is a mixture of spins (⟨S²⟩ is 0.94, against 0.75 for a pure doublet), which makes B2GP-PLYP-D3(BJ) less sure.", "ωB97M-V": 3.6, "PBE0-D3(BJ)": 3.69, "r²SCAN-D4": 3.69, "B2GP-PLYP-D3(BJ)": 3.81, "CCSD(T)": 3.7}, {"member": "e⁻ + HfBr(NMe2)2 → HfBr(NMe2) + NMe2⁻", "ωB97M-V": 3.36, "PBE0-D3(BJ)": 3.52, "r²SCAN-D4": 3.57, "B2GP-PLYP-D3(BJ)": 3.49}, {"member": "e⁻ + HfBr(NMe2)3 → HfBr(NMe2)2 + NMe2⁻", "ωB97M-V": 3.79, "PBE0-D3(BJ)": 3.68, "r²SCAN-D4": 3.59, "B2GP-PLYP-D3(BJ)": 3.87}], "agreement": {"margin": 0.05, "all methods": {"on_each_member's_sign": {"agree": 3, "disagree": 0}, "on_each_pair's_order": {"agree": 1, "disagree": 1, "too_close_to_tell": 1}}, "PBE0-D3(BJ) against ωB97M-V": {"on_each_member's_sign": {"agree": 3, "disagree": 0}, "on_each_pair's_order": {"agree": 2, "disagree": 0, "too_close_to_tell": 1}, "mean_difference": 0.0467, "mean_absolute_difference_as_percent_of_the_mean_size": 3.3, "mean_absolute_difference_in_changes_between_members_as_percent_of_their_mean_size": 62.8}, "r²SCAN-D4 against ωB97M-V": {"on_each_member's_sign": {"agree": 3, "disagree": 0}, "on_each_pair's_order": {"agree": 1, "disagree": 1, "too_close_to_tell": 1}, "mean_difference": 0.0333, "mean_absolute_difference_as_percent_of_the_mean_size": 4.7, "mean_absolute_difference_in_changes_between_members_as_percent_of_their_mean_size": 95.3}, "B2GP-PLYP-D3(BJ) against ωB97M-V": {"on_each_member's_sign": {"agree": 3, "disagree": 0}, "on_each_pair's_order": {"agree": 3, "disagree": 0}, "mean_difference": 0.14, "mean_absolute_difference_as_percent_of_the_mean_size": 3.9, "mean_absolute_difference_in_changes_between_members_as_percent_of_their_mean_size": 30.2}}}, {"quantity": "the threshold at 0 K of dissociative ionisation, in eV", "methods_and_checks": ["A threshold is the least energy that an electron has to bring for the parts at rest, with no barrier or resonance calculated, and a negative one means that the step gives out energy. Single points in PySCF, in a triple-zeta basis with diffuse functions (quadruple zeta for CCSD(T)), on ωB97X-D3(BJ) structures, with a shared spin–orbit shift and, unless the value is vertical, zero-point energy. A member may never have been made. Each ion has the lowest form that any start reached. Other isomers weren't searched for, and may lie lower. The check that follows covers only the members that are marked as within it. On 16 measured thresholds of dissociative ionisation (of halomethanes, three hydrides and three carbonyls), ωB97M-V is off by a mean of 0.25 eV (2.1%), which passes the limit of 3% that was set beforehand, as do its trends."], "members": [{"member": "e⁻ + HfBr(NMe2) → HfBr⁺ + NMe2 + 2 e⁻", "note": "In ωB97M-V, HfBr⁺ is a mixture of spins (⟨S²⟩ is 0.40, against 0.00 for a pure singlet), and no energy is corrected for that.", "ωB97M-V": 10.99, "PBE0-D3(BJ)": 10.93, "r²SCAN-D4": 10.85, "B2GP-PLYP-D3(BJ)": 11.16, "CCSD(T)": 11.22}, {"member": "e⁻ + HfBr(NMe2)2 → HfBr(NMe2)⁺ + NMe2 + 2 e⁻", "ωB97M-V": 10.44, "PBE0-D3(BJ)": 10.3, "r²SCAN-D4": 10.29, "B2GP-PLYP-D3(BJ)": 10.4}, {"member": "e⁻ + HfBr(NMe2)3 → HfBr(NMe2)2⁺ + NMe2 + 2 e⁻", "ωB97M-V": 10.21, "PBE0-D3(BJ)": 10.02, "r²SCAN-D4": 9.96, "B2GP-PLYP-D3(BJ)": 10.22}], "agreement": {"margin": 0.05, "all methods": {"on_each_member's_sign": {"agree": 3, "disagree": 0}, "on_each_pair's_order": {"agree": 3, "disagree": 0}}, "PBE0-D3(BJ) against ωB97M-V": {"on_each_member's_sign": {"agree": 3, "disagree": 0}, "on_each_pair's_order": {"agree": 3, "disagree": 0}, "mean_difference": -0.13, "mean_absolute_difference_as_percent_of_the_mean_size": 1.2, "mean_absolute_difference_in_changes_between_members_as_percent_of_their_mean_size": 16.7}, "r²SCAN-D4 against ωB97M-V": {"on_each_member's_sign": {"agree": 3, "disagree": 0}, "on_each_pair's_order": {"agree": 3, "disagree": 0}, "mean_difference": -0.18, "mean_absolute_difference_as_percent_of_the_mean_size": 1.7, "mean_absolute_difference_in_changes_between_members_as_percent_of_their_mean_size": 14.1}, "B2GP-PLYP-D3(BJ) against ωB97M-V": {"on_each_member's_sign": {"agree": 3, "disagree": 0}, "on_each_pair's_order": {"agree": 3, "disagree": 0}, "mean_difference": 0.0467, "mean_absolute_difference_as_percent_of_the_mean_size": 0.7, "mean_absolute_difference_in_changes_between_members_as_percent_of_their_mean_size": 26.9}}}, {"quantity": "the threshold at 0 K of dissociative attachment, with the electron on what remains, in eV", "methods_and_checks": ["A threshold is the least energy that an electron has to bring for the parts at rest, with no barrier or resonance calculated, and a negative one means that the step gives out energy. Single points in PySCF, in a triple-zeta basis with diffuse functions (quadruple zeta for CCSD(T)), on ωB97X-D3(BJ) structures, with a shared spin–orbit shift and, unless the value is vertical, zero-point energy. A member may never have been made. Each ion has the lowest form that any start reached. Other isomers weren't searched for, and may lie lower. Thresholds of attachment aren't checked against measurements."], "members": [{"member": "e⁻ + HfBr(NMe2) → HfBr⁻ + NMe2", "ωB97M-V": 3.51, "PBE0-D3(BJ)": 3.38, "r²SCAN-D4": 3.31, "B2GP-PLYP-D3(BJ)": 3.69, "CCSD(T)": 3.63}, {"member": "e⁻ + HfBr(NMe2)2 → HfBr(NMe2)⁻ + NMe2", "ωB97M-V": 3.18, "PBE0-D3(BJ)": 3.25, "r²SCAN-D4": 3.31, "B2GP-PLYP-D3(BJ)": 3.31}, {"member": "e⁻ + HfBr(NMe2)3 → HfBr(NMe2)2⁻ + NMe2", "ωB97M-V": 3.76, "PBE0-D3(BJ)": 3.69, "r²SCAN-D4": 3.66, "B2GP-PLYP-D3(BJ)": 3.82}], "agreement": {"margin": 0.05, "all methods": {"on_each_member's_sign": {"agree": 3, "disagree": 0}, "on_each_pair's_order": {"agree": 2, "disagree": 0, "too_close_to_tell": 1}}, "PBE0-D3(BJ) against ωB97M-V": {"on_each_member's_sign": {"agree": 3, "disagree": 0}, "on_each_pair's_order": {"agree": 3, "disagree": 0}, "mean_difference": -0.0433, "mean_absolute_difference_as_percent_of_the_mean_size": 2.6, "mean_absolute_difference_in_changes_between_members_as_percent_of_their_mean_size": 34.5}, "r²SCAN-D4 against ωB97M-V": {"on_each_member's_sign": {"agree": 3, "disagree": 0}, "on_each_pair's_order": {"agree": 2, "disagree": 0, "too_close_to_tell": 1}, "mean_difference": -0.0567, "mean_absolute_difference_as_percent_of_the_mean_size": 4.1, "mean_absolute_difference_in_changes_between_members_as_percent_of_their_mean_size": 56.9}, "B2GP-PLYP-D3(BJ) against ωB97M-V": {"on_each_member's_sign": {"agree": 3, "disagree": 0}, "on_each_pair's_order": {"agree": 3, "disagree": 0}, "mean_difference": 0.123, "mean_absolute_difference_as_percent_of_the_mean_size": 3.5, "mean_absolute_difference_in_changes_between_members_as_percent_of_their_mean_size": 20.7}}}]}